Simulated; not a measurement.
{"formula": "PbZnUO5", "space_group": "C2/c", "property": "effective masses", "method": {"name": "r²SCAN without spin–orbit coupling or phonons, as the bare bands' conductivity masses, averaged over each edge's carriers at 300 K", "program": "The DFT code and BoltzTraP2 26.3.1"}, "notes": ["A carrier's mass is the harmonic mean over directions.", "The distance to the next band is the least at one k-point, among the states within 0.1 eV of the edge.", "A density-of-states mass gives the effective density of states at 300 K, and can lie under the conductivity mass where a band isn't parabolic.", "In reality an actinide's 5f bands are much changed by spin–orbit coupling and by correlation, which are left out, so the figures for any edge that is made of them are only a rough guide.", "Coordinates of k are in the reciprocal axes of the conventional cell.", "The remaining notes are on the crystal's structure and ground state.", "Where empty 5f levels set the gap, that in r²SCAN can be far narrower than a hybrid functional's, and we haven't tested it against measurement.", "With spin–orbit coupling a gap in r²SCAN is usually too narrow, so it needn't be nearer the real one than the gap without."], "caution": "Some of these results are doubtful; see the notes after them.", "values": {"electron_mass_mₑ": 20, "electron_masses_by_direction_mₑ": {"at 6° from the normal to the ab plane": 16, "along b": 21, "at 6° from a": 23}, "electron_density_of_states_mass_mₑ": 11, "effective_density_of_conduction_states_at_300_K_per_cm3": 8.6e+20, "conduction_bottom_at": "Γ", "distance_to_the_next_conduction_band_eV": 0.0, "hole_mass_mₑ": 4.2, "hole_masses_by_direction_mₑ": {"along b": 3.2, "at 7° from a": 3.3, "at 7° from the normal to the ab plane": 11}, "hole_density_of_states_mass_mₑ": 8.8, "effective_density_of_valence_states_at_300_K_per_cm3": 6.5e+20, "valence_top_at": "zone-boundary point k = (0.5, 0.5, −0.5)", "distance_to_the_next_valence_band_eV": 0.0}, "structure": {"cell": {"a": 7.132, "b": 9.689, "c": 8.042, "beta": 115.28}, "sites": [["Pb", "4e", 0, 0.3236, 0.25], ["Zn", "4e", 0, 0.6896, 0.25], ["U", "4a", 0, 0, 0], ["O", "4e", 0, 0.0773, 0.25], ["O", "8f", 0.1028, 0.1999, 0.6044], ["O", "8f", 0.2052, 0.4424, 0.9132]], "relaxed_in": "r²SCAN", "starting_structure": "a calculated one from the Alexandria database"}, "ground_state": {"method": "r²SCAN", "program": "dft", "energy_above_hull_meV_per_atom": 47, "magnetic_order": "none"}, "notes_on_the_results": {"notes": ["HSE06 puts the valence top at Γ, so the holes' masses may differ from these."], "on_the_method": {"known_error": "We have no test on bands as narrow as its electrons' and holes', whose masses depend strongly on the functional, and whose real carriers often hop as small polarons."}}, "run_times": {"this_property": ["r²SCAN single point with band energies, 5 runs (16 atoms, 45 k-points): from 13 s (bands at 72 k-points) to 54 s (bands at 320 k-points) on 16 vCPUs (Intel Xeon), summing to 2.5 min.", "BoltzTraP2, band interpolation and Boltzmann transport (16 atoms, 7 bands, 585 irreducible k-points): 6 s on 4 vCPUs (AMD EPYC).", "Together these used 41 vCPU-minutes."]}}